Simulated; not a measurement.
{"formula": "Ti6PdAl3", "space_group": "P2_1/m", "property": "orbital make-up of the electronic states", "method": {"name": "r²SCAN, with Löwdin's projections of the states", "program": "our DFT code", "known_error": "In our tests on 61 crystals, our DFT code and VASP agreed within 0.05 eV on a centre and 1 point on a share nine times in ten, but another choice of orbitals often changes a share by 10 to 60% of itself, and typically moves a centre by 0.1 eV, or by 0.3 for an early metal's d and 0.7 for a metal's p."}, "notes": ["Our DFT code projects the states on free atoms' orbitals, made orthogonal by Löwdin's method, and our own script averages over energy, so counts and shares are approximate.", "A shell's centre is the mean energy of the middle 80% of its filled states, over all its element's atoms, and its marks are the means around their 10% and 90% points. Its count includes its share of the bonds, so a formally empty shell has one too.", "Energies are from the Fermi level, and states are counted down to −12 eV, or −17 for Ti 3d and Al 3p. A shell may have gaps between its marks, so its centre is a mean and needn't be a level. Weight in a distant band can pull a mark far out, and the centre too.", "Densities of states are of both spins, and are converged to about 5%, except beside narrow peaks and in dips. Those at the Fermi level are averaged over about 0.1 eV, so beside a steep edge they take in its tail.", "The rest of the states lies in shells that aren't named, such as most elements' outer s, or in no orbital, as between the atoms. Most metals' empty p shells aren't projected on, so their neighbours' counts and shares take in part of that weight.", "The remaining notes are on the crystal's structure and ground state.", "r²SCAN can give a metal moments that are too large, or that the real one lacks, and can choose the wrong order."], "structure": {"cell": {"a": 7.658, "b": 4.623, "c": 9.697, "beta": 108.78}, "sites": [["Ti", "2e", 0.0078, 0.25, 0.3495], ["Ti", "2e", 0.198, 0.25, 0.6398], ["Ti", "2e", 0.3961, 0.25, 0.4336], ["Ti", "2e", 0.5997, 0.25, 0.2254], ["Ti", "2e", 0.8037, 0.25, 0.0468], ["Ti", "2e", 0.9885, 0.25, 0.83], ["Pd", "2e", 0.3962, 0.25, 0.936], ["Al", "2e", 0.2036, 0.25, 0.1314], ["Al", "2e", 0.5984, 0.25, 0.7438], ["Al", "2e", 0.7934, 0.25, 0.5299]], "relaxed_in": "r²SCAN", "starting_structure": "a calculated one from the Alexandria database"}, "values": {"filled_shells": {"Ti 3d": {"electrons_per_atom": 2.9, "centre_eV": -1.31, "lower_mark_eV": -3.6, "upper_mark_eV": -0.3}, "Pd 4d": {"electrons_per_atom": 9.2, "centre_eV": -3.64, "lower_mark_eV": -4.6, "upper_mark_eV": -2.1}, "Al 3p": {"electrons_per_atom": 2.5, "centre_eV": -2.7, "lower_mark_eV": -5.7, "upper_mark_eV": -0.7}}, "states_at_the_fermi_level_per_eV_per_atom": 0.62, "mean_states_per_eV_per_atom_in_ranges_from_the_fermi_level": {"−1.5 to 0 eV": 0.97, "−0.3 to 0 eV": 0.73, "0 to 0.3 eV": 0.67, "0 to 1.5 eV": 0.89}, "shares_at_the_fermi_level_percent": {"Ti 3d": 77, "Al 3p": 10, "Pd 4d": 3, "the rest": 10}, "states_at_the_fermi_level_per_eV_per_atom_of_its_element": {"Ti 3d": 0.79, "Pd 4d": 0.19, "Al 3p": 0.2}}, "ground_state": {"method": "r²SCAN", "program": "our DFT code", "energy_above_hull_meV_per_atom": 44, "magnetic_order": "antiferromagnetic"}, "notes_on_the_results": {"notes": ["Within 1.5 eV of the Fermi level the density of states, per eV and atom and averaged over about 0.1 eV, is highest (1.38) at −0.45 eV. It stays above half of that from −1.93 to −0.18 eV, which reaches beyond those 1.5 eV. Within 1.5 eV of the Fermi level it is lowest (0.58) at +0.40 eV."]}, "run_times": {"this_property": ["Our DFT code, r²SCAN single point with density of states (40 atoms, 96 k-points, 490-point k-mesh for the density of states, spin-polarised): 4.5 min on 16 vCPUs (AMD EPYC)."]}}